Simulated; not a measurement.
{"property": "binding of a point defect to a dislocation", "host": "Ge", "host_structure": "diamond-cubic", "dislocation": "90° Shockley partial", "burgers_vector": "1/6⟨112⟩, 2.32 Å long", "line": "⟨110⟩", "glide_plane": "{111}", "form": "glide set, with the double-period reconstruction", "defect": "Cu in place of Ge", "series": ["Substitutes for Ge, and its vacancy, at the 90° Shockley partial (double period) in Ge, by defect", "Cu in place of Ge at the dislocations of Ge, by dislocation", "Substitutional Cu at the 90° Shockley partial (double period) in diamond-cubic elements, by host"], "definition": "The defect's energy in the perfect crystal less that at its best place found at the core, each over the same cell without it, so that a positive value means attraction. The defect is defined by the atoms added and removed, and may take any shape. The main value has the Fermi level at the middle of each method's own gap, and on each side the charge that HSE06 makes stable there, among those found. The cores' own bands keep their filling.", "cell": "A periodic cell of 576 atoms, 16.1 Å long along the line, has two straight dislocations of opposite sign, joined by a ribbon of intrinsic stacking fault. Each lies 20 Å from the nearest other, and the cell was strained to cancel its mean stress, except along the line. One dislocation takes the defect.", "method": "Plane-wave PAW DFT in our DFT code, at 0 K, with no vibrations or spin–orbit coupling. Every run has a cutoff of 330 eV (the middle of its fade, and below the program's default for many elements), with our DFT code's larger frozen core for Ge, and Gaussian smearing of 0.01 eV. r²SCAN relaxed the structures, at its own lattice. The values in HSE06 and a dielectric-dependent r²SCAN hybrid (5.6% exact exchange, which is 1/ε∞ in r²SCAN) are single points on those. Each supercell's energy follows our DFT code's search for lower electronic states, magnetic ones included. The reference is a perfect supercell of 576 atoms with the same length along the line. Forces are under 0.02 eV/Å, at the k-point (¼, ¼, ¼). Charged cells have Kumagai and Oba's correction, with r²SCAN's static permittivity (a mean of 17.7), and the two cells are aligned by the potential at the atoms farthest from the cores. A charge counts only where our own test finds its carriers bound to the defect, and not spread through the cell or along a core. A carrier that only a hybrid's own relaxation would trap is missed.", "search": "At the core the learned potential PET-MAD made 79 relaxations, from unlike sites and from random leaps. At each charge of the main search another learned potential relaxed 59 starts. DFT relaxed 27 structures: the lowest of those and some sites picked for their strain or bonding, and at other charges its own lowest and some with a bond opened, and some for their likeness to the crystal's best. The perfect crystal was searched likewise, with 8 in DFT.", "known_errors": "This kind of calculation missed its small check against measurements. In Si, r²SCAN binds neutral O 44% and neutral B 90% more strongly than measured, and neutral Au 53% more weakly, though measurements average over sites. A weaker check of sites, mostly against images of nitride alloys, passed with 9 of 10: in eight cases in GaN, AlN and diamond (four from one experiment) r²SCAN puts the solute on the observed side of the core, as its size alone would, and in GaN it picks the dislocation that gathers more Al, but not the one that gathers more Mg. Binding energies in other hosts, and the charge levels, are unchecked. In 15 repeats, a cell with 1.8 times the atoms changed r²SCAN's binding by 0.025 eV (3%) on average, and by up to 0.08 eV (20%) for a charged dopant in GaAs. In 5, a longer line changed it by 0.016 eV (1%) on average. In 29 random cases, two searches from different seeds, one twice as wide and neither with exchanges of atoms, gave main values within 0.05 eV in 25. For a vacancy and an interstitial in SiC they differed by 0.6 and 0.7 eV (19 and 66%). In 6 cases the energy at some charge differed by over 0.1 eV, so the other charges and the levels are less sure. On 67 bindings in 14 semiconductors, r²SCAN in VASP differed by 0.024 eV (2%) on average, and at most by 0.18 eV (43%), for Cu in InP. That leaves out five in which VASP ended in another spin state, and those in which it gave no value. In 58 tests of r²SCAN, PBEsol and RPBE on small cells, these settings gave forces within 0.5% of those at 600 eV with the default cores.", "doubts": ["Some of these results are doubtful; see the notes after them."], "charge": {"at_the_core": -1, "in_the_perfect_crystal": -2}, "binding_energy_eV": {"r²SCAN": 1.12, "HSE06": 1.24, "dielectric-dependent r²SCAN hybrid": 1.16}, "agreement": "All find attraction. They span 0.12 eV, or 10% of their mean size.", "by_charge": {"+3": {"r²SCAN at the core": "not calculated", "r²SCAN in the perfect crystal": "leaves holes in a band"}, "+1": {"r²SCAN at the core": "leaves holes in a band", "r²SCAN in the perfect crystal": "4 Ge at 2.31–2.34 Å, 0.0 μB"}, "0": {"r²SCAN at the core": "4 Ge at 2.34–2.47 Å, 1.0 μB, but not stable while the clean core is neutral, so the core itself may hold these carriers", "r²SCAN in the perfect crystal": "4 Ge at 2.31–2.34 Å, 1.0 μB"}, "−1": {"r²SCAN at the core": "4 Ge at 2.33–2.39 Å, 0.0 μB", "r²SCAN in the perfect crystal": "4 Ge at 2.32 Å, 0.0 μB", "binding_eV": {"r²SCAN": 1.04, "HSE06": 1.27}}, "−2": {"r²SCAN at the core": "4 Ge at 2.33–2.37 Å, 1.0 μB, and metastable, as freeing carriers to a band gains 0.10 eV", "r²SCAN in the perfect crystal": "4 Ge at 2.30–2.31 Å, 1.0 μB"}, "−3": {"r²SCAN at the core": "4 Ge at 2.33–2.36 Å, 0.0 μB, but not stable while the clean core is neutral, so the core itself may hold these carriers", "r²SCAN in the perfect crystal": "4 Ge at 2.28–2.29 Å, 0.0 μB, and metastable, as freeing carriers to a band gains 0.05 eV"}}, "charge_levels": {"about": "Transitions between the charges that count, in eV above the perfect crystal's valence edge, so with no shallow, hydrogen-like ones. HSE06 has only the charges that r²SCAN makes stable, or nearly so, in or near its gap, at the core or in the crystal. The core's are given only within the window in which the clean core stays neutral, as judged by the clean array's bands and by opening a bond to trap two carriers.", "r²SCAN": {"crystal's_gap": 0.34, "in_the_perfect_crystal": {"0/−1": 0.06, "−1/−2": 0.25}, "window": [0.02, 0.24], "at_the_core": "none found", "binding_eV_with_the_Fermi_level_at_the_window's_ends": [1.0, 1.04]}, "HSE06": {"crystal's_gap": 0.77, "in_the_perfect_crystal": {"+1/0": 0.02, "0/−1": 0.1, "−1/−2": 0.36, "−2/−3": 0.55}, "window": [0.04, 0.61], "at_the_core": "none found", "binding_eV_with_the_Fermi_level_at_the_window's_ends": [1.21, 0.96]}}, "by_place": {"about": "r²SCAN's binding at each unlike place that it relaxed, with the charge −1 there and in the perfect crystal. It leaves out 2 where the defect didn't hold that charge or the other dislocation changed, which may be lower.", "columns": ["x from the core's middle (Å)", "y", "the clean site's volume (% over the crystal's)", "nearest atoms", "binding (eV)"], "rows": [[0.9, 0.4, 2.6, "4 Ge at 2.33–2.39 Å", 1.04], [-0.6, 0.3, 2.5, "4 Ge at 2.32–2.39 Å", 0.95], [0.8, -0.5, 0.6, "4 Ge at 2.32–2.44 Å", 0.66], [-0.5, -0.6, 1.5, "4 Ge at 2.32–2.46 Å", 0.62], [-9.2, 9.4, 0.2, "4 Ge at 2.31–2.33 Å", 0.07, "between the dislocations"], [-2.2, -3.9, -5.8, "4 Ge at 2.27–2.32 Å", -0.01]]}, "structures_in_r²SCAN": {"about": "Of the main states. Atoms are given in Å from the guest, with z along the line, and at the core y normal to {111}. The crystal's nearest neighbours are 2.46 Å apart. A Löwdin charge depends on its basis, and suits only a comparison of the two places.", "clean_core": {"period_ang": 8.03, "in_8.03_ang_of_line": {"rings_of_3_4_5_or_7_atoms": {"5": 4, "7": 8}, "atoms_without_their_four_usual_neighbours": {}}, "shortest_and_longest_bonds_ang": {"Ge–Ge": [2.4, 2.58]}, "least_and_greatest_bond_angle_deg": [94, 134]}, "at_the_core": {"ang_from_the_core's_middle": 1.0, "side": "level with its middle", "clean_site's_Voronoi_volume_percent_over_the_crystal's": 2.6, "clean_site's_neighbours": {"Ge": 4}, "electron's_potential_energy_at_the_clean_site_over_the_far_atoms'_eV": 0.01, "nearest_atoms": "4 Ge at 2.33–2.39 Å", "ang_off_its_site": 0.04, "host_atoms_that_moved_over_0.3_bonds": 0, "Lowdin_charge_e": 0.78, "moment_added_to_the_cell_muB": 0.0, "charge_correction_eV": 0.04, "atoms": ["Cu 0.00 0.00 0.00", "Ge -1.12 -0.91 -1.82", "Ge -0.82 2.19 -0.33", "Ge 2.09 -1.00 -0.49", "Ge -0.01 -0.88 2.22", "Ge 1.56 3.13 -0.43", "Ge 3.35 -0.08 1.43", "Ge -3.53 -0.98 -0.69", "Ge -0.66 -3.26 1.71", "Ge 3.07 -0.12 -2.57", "Ge 2.86 2.36 1.55", "Ge -2.03 3.19 1.59", "Ge -0.74 -3.34 -2.30", "Ge 2.21 -1.05 3.35", "Ge -1.46 -0.08 3.99", "Ge 0.34 -4.23 -0.32", "Ge 2.60 -3.39 -0.44", "Ge -1.50 -0.04 -4.11", "Ge -2.03 3.18 -2.30"]}, "in_the_perfect_crystal": {"nearest_atoms": "4 Ge at 2.30–2.31 Å", "ang_off_its_site": 0.01, "host_atoms_that_moved_over_0.3_bonds": 0, "Lowdin_charge_e": 0.8, "moment_added_to_the_cell_muB": 1.0, "guest's_Hirshfeld_moment_muB": 0.14, "charge_correction_eV": 0.17, "atoms": ["Cu 0.00 0.00 0.00", "Ge -2.15 -0.82 0.03", "Ge 1.07 -0.73 -1.90", "Ge 0.08 2.31 0.03", "Ge 1.06 -0.72 1.92", "Ge -1.10 3.24 -1.94", "Ge -3.43 -0.04 -1.94", "Ge 1.15 -3.19 2.01", "Ge 1.16 -3.20 -2.02", "Ge -1.10 3.26 1.97", "Ge -3.45 -0.04 1.97", "Ge 3.42 -0.01 2.02", "Ge 3.43 -0.02 -2.02", "Ge 0.05 -0.02 -4.00", "Ge -2.35 -3.26 0.01", "Ge 0.03 -0.01 4.02", "Ge 2.31 3.30 0.01"]}}, "notes_on_the_results": {"doubts": ["Our DFT code warned of gap_may_close in HSE06 and the dielectric-dependent r²SCAN hybrid."]}, "run_times": ["r²SCAN relaxation of the host alone in the dipole's cell, with a search for lower electronic states, in our DFT code (576 atoms): 376 s on 32 vCPUs (AMD EPYC).", "a search of a defect's sites and shapes, with the learned potential PET-MAD, 2 runs (576 atoms): 148 to 292 s each on 16 vCPUs (AMD EPYC, Intel Xeon).", "r²SCAN relaxation of the defect in the dipole's cell, with a search for lower electronic states, in our DFT code, 22 runs (576 atoms): 556 to 3,542 s each on 32 vCPUs (AMD EPYC, Intel Xeon).", "relaxations with a learned potential, and not DFT, 11 runs (576 atoms): 3 to 11 s each on one shared H100.", "HSE06 single point of the defect in the dipole's cell, with a search for lower electronic states, in our DFT code, 3 runs (576 atoms): 63 to 105 s each on one H100.", "HSE06 single point of the host alone in the dipole's cell, with a search for lower electronic states, in our DFT code (576 atoms): 48 s on one H200.", "r²SCAN relaxation of carriers that the clean core traps, in the dipole's cell, with a search for lower electronic states, in our DFT code, 2 runs (576 atoms): 417 to 443 s each on 32 vCPUs (AMD EPYC).", "dielectric-dependent r²SCAN hybrid single point of the defect in the dipole's cell, with a search for lower electronic states, in our DFT code (576 atoms): 74 s on one H100.", "dielectric-dependent r²SCAN hybrid single point of the host alone in the dipole's cell, with a search for lower electronic states, in our DFT code (576 atoms): 61 s on one H200.", "r²SCAN relaxation of the host alone in the perfect supercell, with a search for lower electronic states, in our DFT code (576 atoms): 359 s on 32 vCPUs (AMD EPYC).", "r²SCAN relaxation of the defect in the perfect supercell, with a search for lower electronic states, in our DFT code, 7 runs (576 atoms): 790 to 1,765 s each on 32 vCPUs (AMD EPYC).", "r²SCAN relaxation of the defect in the perfect supercell, with a search for lower electronic states, in our DFT code (576 atoms): 55 s on one H100.", "HSE06 single point of the defect in the perfect supercell, with a search for lower electronic states, in our DFT code, 5 runs (576 atoms): 63 to 151 s each on one H100.", "HSE06 single point of the host alone in the perfect supercell, with a search for lower electronic states, in our DFT code (576 atoms): 46 s on one H200.", "dielectric-dependent r²SCAN hybrid single point of the defect in the perfect supercell, with a search for lower electronic states, in our DFT code (576 atoms): 84 s on one H100.", "dielectric-dependent r²SCAN hybrid single point of the host alone in the perfect supercell, with a search for lower electronic states, in our DFT code (576 atoms): 62 s on one H200.", "r²SCAN relaxation of the defect in the dipole's cell, with a search for lower electronic states, in our DFT code, 5 runs (576 atoms): 41 to 63 s each on one H100."]}